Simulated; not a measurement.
{"formula": "RbFe2Te3", "space_group": "Cmcm", "property": "orbital make-up of the electronic states", "method": {"name": "r²SCAN+rVV10, with Löwdin's projections of the states", "program": "our DFT code", "known_error": "In our tests on 61 crystals, our DFT code and VASP agreed within 0.05 eV on a centre and 1 point on a share nine times in ten, but another choice of orbitals often changes a share by 10 to 60% of itself, and typically moves a centre by 0.1 eV, or by 0.3 for an early metal's d and 0.7 for a metal's p."}, "notes": ["Our DFT code projects the states on free atoms' orbitals, made orthogonal by Löwdin's method, and our own script averages over energy, so counts and shares are approximate.", "A shell's centre is the mean energy of the middle 80% of its filled states, over all its element's atoms, and its marks are the means around their 10% and 90% points. Its count includes its share of the bonds, so a formally empty shell has one too.", "Energies are from the valence-band top, and states are counted down to −12 eV, or −17 for Rb 4p, Te 5s and Te 5p. A shell may have gaps between its marks, so its centre is a mean and needn't be a level. Weight in a distant band can pull a mark far out, and the centre too.", "The shares of the highest filled and the lowest empty state are means over any states that are degenerate with them. Those within 0.3 eV can differ, since a flatter band nearby can outweigh that state.", "The rest of the states lies in shells that aren't named, such as most elements' outer s, or in no orbital, as between the atoms. Most metals' empty p shells aren't projected on, so their neighbours' counts and shares take in part of that weight.", "These states are calculated without spin–orbit coupling, which would split Rb 4p and Te 5p.", "The remaining notes are on the crystal's structure and ground state.", "r²SCAN's large moments can open a gap in a chalcogenide or pnictide of Fe, Co or Ni that is really a metal, as FeSe is, though a real gap may also be over twice as wide.", "r²SCAN+rVV10 can choose the wrong magnetic order, or give one to a crystal that really has none."], "values": {"filled_shells": {"Rb 4p": {"electrons_per_atom": 6.0, "centre_eV": -11.34, "lower_mark_eV": -11.5, "upper_mark_eV": -11.0}, "Fe 3d": {"electrons_per_atom": 6.6, "centre_eV": -3.25, "lower_mark_eV": -4.7, "upper_mark_eV": -0.9}, "Te 5s": {"electrons_per_atom": 1.9, "centre_eV": -10.95, "lower_mark_eV": -12.0, "upper_mark_eV": -8.1}, "Te 5p": {"electrons_per_atom": 4.7, "centre_eV": -2.38, "lower_mark_eV": -4.6, "upper_mark_eV": -0.6}}, "shares_within_0.3_eV_of_the_valence_band_top_percent": {"Te 5p": 76, "Fe 3d": 20, "the rest": 4}, "shares_within_0.3_eV_of_the_conduction_band_bottom_percent": {"Fe 3d": 72, "Te 5p": 21, "Te 5s": 1, "the rest": 7}, "shares_of_the_highest_filled_state_percent": {"Te 5p": 82, "Fe 3d": 14, "the rest": 3}, "shares_of_the_lowest_empty_state_percent": {"Fe 3d": 69, "Te 5p": 21, "Te 5s": 1, "the rest": 8}}, "structure": {"cell": {"a": 9.967, "b": 12.558, "c": 6.022}, "sites": [["Rb", "4c", 0, 0.1577, 0.25], ["Fe", "8e", 0.3636, 0, 0], ["Te", "4c", 0, 0.6305, 0.25], ["Te", "8g", 0.2223, 0.881, 0.25]], "relaxed_in": "r²SCAN+rVV10", "starting_structure": "a calculated one from the Materials Project"}, "ground_state": {"method": "r²SCAN+rVV10", "program": "our DFT code", "energy_above_hull_meV_per_atom": 0, "magnetic_order": "antiferromagnetic"}, "notes_on_the_results": {"notes": ["The highest energy at which Rb 4p holds most of the states is −11.23 eV, and the next band begins 0.25 eV above that."]}, "run_times": {"this_property": ["Our DFT code, r²SCAN+rVV10 single point with density of states (24 atoms, 60 k-points, 252-point k-mesh for the density of states, spin-polarised): 7.6 min on 16 vCPUs (AMD EPYC)."]}}